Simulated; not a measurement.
{"formula": "Cu2PdF6", "space_group": "C2/c", "property": "magnetic ground state among collinear orders", "method": {"name": "r²SCAN", "program": "dft", "known_error": "On insulators without a U in our tests, it told rightly whether a magnet has a net moment or is an antiferromagnet in 124 of 135, missed measured ordered moments by 0.4 μB on average, and gave an order to 9 of 22 that really have none. Its competing phases and elements may have used any of our builds. Put on one zero, their energies agreed within 0.13 meV per atom in nine of ten, but about one magnetic run in fifty ended in another state."}, "notes": ["The moments are spins alone, and a site's is that within a sphere whose radius is about 0.4 of its atom's shortest bond.", "A label such as F2 counts that element's sites, in the structure's order."], "caution": "Some of these results are doubtful; see the notes after them.", "values": {"magnetic_order": "antiferromagnetic", "kind_of_order_is_decided_in_this_method": true, "net_moment_μB_per_formula_unit": 0.0, "site_moments_μB": {"Cu": [0.71, -0.71], "F2": [0.05, -0.05], "F3": [0.04, -0.04]}, "list_of_orders": [{"order": "the ground state's order (spins opposed in all of the Cu–Cu pairs at 2.94 Å, all at 3.07 Å and all at 4.16 Å)", "energy_meV_per_magnetic_atom": -10.5}, {"order": "spins opposed in all of the Cu–Cu pairs at 2.94 Å, all at 3.07 Å and none at 4.16 Å", "energy_meV_per_magnetic_atom": -9.5}, {"order": "spins opposed in all of the Cu–Cu pairs at 2.94 Å, none at 3.07 Å and all at 4.16 Å", "energy_meV_per_magnetic_atom": -6.7}, {"order": "spins opposed in none of the Cu–Cu pairs at 2.94 Å, all at 3.07 Å and none at 4.16 Å", "energy_meV_per_magnetic_atom": -6.5}, {"order": "parallel spins", "energy_meV_per_magnetic_atom": 0}]}, "structure": {"cell": {"a": 8.467, "b": 9.845, "c": 5.902, "beta": 102.14}, "sites": [["Cu", "8f", 0.1377, 0.0868, 0.115], ["Pd", "4e", 0, 0.4057, 0.25], ["F", "8f", 0.0882, 0.0976, 0.5247], ["F", "8f", 0.1553, 0.45, 0.705], ["F", "8f", 0.158, 0.2734, 0.1722]], "relaxed_in": "r²SCAN", "starting_structure": "a calculated one from the Alexandria database"}, "ground_state": {"method": "r²SCAN", "program": "dft", "energy_above_hull_meV_per_atom": 112}, "notes_on_the_results": {"notes": ["By their coarse meshes of k-points, the list's energies can be several meV off.", "Spins are opposed in all of the Cu–Cu pairs at 2.98 Å and in all at 3.09 Å. The spins form alternating (100) layers, 1.9 to 2.3 Å apart.", "This is the lowest state found from 11 collinear starts. The list's distances and energies, per Cu, are from rougher runs with fewer k-points, on the structure relaxed from parallel spins. With the two compared states relaxed and with the full k-points, this state lies 13.0 meV per Cu below parallel spins. The list leaves out further states, from −6.0 up.", "Without a U, the gap in r²SCAN of a compound with moments on an open d shell can be several times too narrow."]}}